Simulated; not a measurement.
{"formula": "CdAlSbTe", "space_group": "R3m", "property": "lattice thermal conductivity", "of": {"temperature_K": 600}, "method": {"name": "the phonons' Boltzmann equation with three-phonon, four-phonon and isotope scattering, and wave-like tunnelling between branches, on forces from r²SCAN+rVV10", "program": "The DFT code, phono3py 4.13 and FourPhonon 1.3, with our own scripts for the force constants", "known_error": "In our test of r²SCAN near 300 K on 44 crystals that are bonded in three dimensions, it lay typically 13% above single crystals' measured values and 50% above polycrystals', and one in ten was off by a factor of 2."}, "notes": ["The crystal is taken as perfectly ordered, and any mixing of its elements on one kind of site, as in a solid solution, would usually lower the conductivity, and greatly if their masses differ widely.", "The conductivity is a mean over directions, for the perfect lattice as it is at 0 K, whether or not that survives to this temperature.", "The force constants were fitted to the forces in 150 randomly displaced supercells, with Born charges found by perturbation theory with r²SCAN.", "The strongest bonds set the cubic forces' share, which says little of a loosely held atom.", "The carriers' medians are weighted by the heat that each mode carries, and that of the free path needn't be the product of the other two. These medians follow whichever modes still carry the heat, so more scattering can raise them.", "Branches are counted from the lowest at each wavevector.", "The phonons' mesh has 3,249 wavevectors, and a listed mode's share of the heat is that of all its equivalent wavevectors together. The modes nearest Γ also stand for the longer waves that the mesh misses, so their shares, and those of the lowest frequencies, depend on the mesh. The four-phonon rates are sampled at random, so the lifetime and share of a mode that is scattered mostly that way can be far off.", "Tunnelling between branches is in the conductivity, and is left out of the shares of the heat and of the medians.", "The grains' walls are taken to scatter every phonon. The values by axis within one grain have the bulk crystal's tunnelling.", "Wavevectors q are in the reciprocal axes of the conventional cell.", "The values leave out spin–orbit coupling.", "The remaining notes are on the crystal's structure and ground state.", "The gap in r²SCAN+rVV10 is typically 20 to 30% too narrow, by our tests.", "With spin–orbit coupling a gap in r²SCAN+rVV10 is usually too narrow, so it needn't be nearer the real one than the gap without."], "values": {"conductivity_W_per_m_K": 3.4, "conductivity_by_axis_W_per_m_K": {"a": 3.7, "b": 3.7, "c": 2.7}, "isotopically_pure_conductivity_W_per_m_K": 3.4, "conductivity_in_100_nm_grains_W_per_m_K": 2.2, "conductivity_by_axis_within_one_100_nm_grain_W_per_m_K": {"a": 2.6, "b": 2.6, "c": 1.6}, "frequency_below_which_heat_is_carried_in_100_nm_grains_cm-1": {"50%": 55, "90%": 98}, "percent_of_heat_by_the_lowest_three_branches_in_100_nm_grains": 49, "lattice_thermal_diffusivity_mm2_per_s": 2.6, "isochoric_heat_capacity_MJ_per_m3_K": 1.29, "heat_carriers": {"median_free_path_nm": 21, "median_speed_km_per_s": 1.9, "median_lifetime_ps": 11, "percent_of_heat_capacity_that_carries_half_the_heat": 2.4}, "frequency_below_which_heat_is_carried_cm-1": {"50%": 42, "90%": 87}, "percent_of_heat_by_frequency_cm-1": {"0 to 20": 28, "20 to 40": 19, "40 to 60": 20, "60 to 80": 18, "80 to 100": 7, "100 to 120": 2, "over 120": 4}, "percent_of_heat_by_branch": {"1": 18, "2": 25, "3": 18, "4": 20, "5": 13, "6": 2, "7 to 12": 3}, "modes_that_carry_the_most_heat": [{"branch": 2, "at": "q = (1/19, 0, 0)", "equivalent_wavevectors": 6, "frequency_cm-1": 9, "speed_km_per_s": 2.0, "lifetime_ps": 360, "percent_of_heat": 4.7}, {"branch": 1, "at": "q = (1/19, 0, 0)", "equivalent_wavevectors": 6, "frequency_cm-1": 9, "speed_km_per_s": 2.1, "lifetime_ps": 300, "percent_of_heat": 3.9}, {"branch": 3, "at": "q = (1/19, 0, 0)", "equivalent_wavevectors": 6, "frequency_cm-1": 18, "speed_km_per_s": 3.7, "lifetime_ps": 68, "percent_of_heat": 3.0}, {"branch": 1, "at": "q = (1/19, 0, 1/3)", "equivalent_wavevectors": 6, "frequency_cm-1": 14, "speed_km_per_s": 2.0, "lifetime_ps": 200, "percent_of_heat": 2.4}, {"branch": 2, "at": "q = (0, 1/19, 1/3)", "equivalent_wavevectors": 6, "frequency_cm-1": 16, "speed_km_per_s": 2.3, "lifetime_ps": 120, "percent_of_heat": 1.8}, {"branch": 1, "at": "q = (0, 1/19, 1/3)", "equivalent_wavevectors": 6, "frequency_cm-1": 11, "speed_km_per_s": 1.5, "lifetime_ps": 210, "percent_of_heat": 1.5}, {"branch": 2, "at": "q = (1/19, 1/19, 1/3)", "equivalent_wavevectors": 12, "frequency_cm-1": 19, "speed_km_per_s": 1.9, "lifetime_ps": 79, "percent_of_heat": 1.4}, {"branch": 2, "at": "q = (1/19, 0, 1/3)", "equivalent_wavevectors": 6, "frequency_cm-1": 15, "speed_km_per_s": 2.0, "lifetime_ps": 110, "percent_of_heat": 1.4}], "heat_capacity_weighted_anharmonic_linewidth_percent_of_frequency": 2.7, "that_linewidth_without_four_phonon_scattering_percent": 1.4, "cubic_forces_at_classical_thermal_displacements_percent_of_harmonic": 28, "four_phonon_percent_of_heat_carrying_phonons_scattering": 34, "tunnelling_percent_of_conductivity": 2}, "structure": {"cell": {"a": 4.44, "c": 22.177}, "sites": [["Cd", "3a", 0, 0, 0], ["Al", "3a", 0, 0, 0.4946], ["Sb", "3a", 0, 0, 0.1249], ["Te", "3a", 0, 0, 0.614]], "relaxed_in": "r²SCAN+rVV10", "starting_structure": "a calculated one from the Materials Project"}, "ground_state": {"method": "r²SCAN+rVV10", "program": "dft", "energy_above_hull_meV_per_atom": 15, "magnetic_order": "none"}, "notes_on_the_results": {"notes": ["The conductivity would be 63% higher without four-phonon scattering, and 1% lower in the relaxation-time approximation.", "Our own correction for the longest sound waves, which phono3py's mesh samples poorly, gives 10% of the conductivity.", "By the fitted force constants, the lowest optical mode at Γ is 37 cm⁻¹, moving the atoms mostly perpendicular to c, with 51% of its kinetic energy on Sb, 23% on Cd, 16% on Te and 11% on Al; and the lowest mode of the waves that double the cell, at q = (0, 0, 3/2), is 27 cm⁻¹, moving the atoms mostly perpendicular to c, with 49% of its kinetic energy on Cd and 46% on Te. Under 40 cm⁻¹ the fit can be off by tens of cm⁻¹, and can hide a weak instability.", "A separate calculation of its harmonic spectrum, by frozen waves, found no imaginary mode at its own wavevectors."]}, "run_times": {"this_property": ["Drawing of randomly displaced supercells: 1 s on 4 vCPUs (Intel Xeon).", "r²SCAN+rVV10 single point, 97 runs: from 6 s (24 atoms, 12 k-points) to 39 s (32 atoms, 18 k-points) on 16 vCPUs, summing to 17 min.", "r²SCAN+rVV10 single point, 57 runs: from 7 s (16 atoms, 2×2×2 k-mesh) to 42 s (24 atoms, 2×2×2 k-mesh) on 4 vCPUs, summing to 14 min.", "r²SCAN DFPT permittivity and Born charges with their ground state (4 atoms, 196 k-points, 784-point k-mesh for the density and further k-points of its own for the field's response): 1.9 min on 4 vCPUs (Intel Xeon 6975P-C).", "phono3py and FourPhonon, phonon Boltzmann transport with three-phonon scattering and randomly sampled four-phonon processes, after a fit of force constants to given forces (4 atoms, 3,249 three-phonon q-points): 2.5 min on 16 vCPUs (AMD EPYC).", "Together these used 6.4 vCPU-hours."]}}